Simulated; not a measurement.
{"formula": "SrLaAsO", "space_group": "Pmc2_1", "property": "orbital make-up of the electronic states", "method": {"name": "r²SCAN+rVV10, with Löwdin's projections of the states", "program": "our DFT code", "known_error": "In our tests on 61 crystals, our DFT code and VASP agreed within 0.05 eV on a centre and 1 point on a share nine times in ten, but another choice of orbitals often changes a share by 10 to 60% of itself, and typically moves a centre by 0.1 eV, or by 0.3 for an early metal's d and 0.7 for a metal's p."}, "notes": ["Our DFT code projects the states on free atoms' orbitals, made orthogonal by Löwdin's method, and our own script averages over energy, so counts and shares are approximate.", "A shell's centre is the mean energy of the middle 80% of its filled states, over all its element's atoms, and its marks are the means around their 10% and 90% points. Its count includes its share of the bonds, so a formally empty shell has one too.", "What a shell has below the lowest energy that is counted, as in the 2s bands of N, O and F, is left out, so its count can be short.", "Energies are from the valence-band top, and states are counted down to −12 eV, or −17 for As 4s. A shell may have gaps between its marks, so its centre is a mean and needn't be a level. Weight in a distant band can pull a mark far out, and the centre too.", "The shares of the highest filled and the lowest empty state are means over any states that are degenerate with them. Those within 0.3 eV can differ, since a flatter band nearby can outweigh that state.", "The rest of the states lies in shells that aren't named, such as most elements' outer s, or in no orbital, as between the atoms. Most metals' empty p shells aren't projected on, so their neighbours' counts and shares take in part of that weight.", "The empty d shell of Sr is projected on for the shares, and not for the counts.", "The d shells of Sr and La are wide enough to take in part of the neighbours' states, so their weight in the filled states can be too high.", "The f shell of La is empty in the free atom, so its count is mixed in from other states, and its weight in the filled states depends much on the projection.", "r²SCAN puts the empty f levels of La too low, so their share of the lowest empty states can be too high."], "caution": "The crystal's structure or ground state is in some doubt; see the notes after the results.", "values": {"filled_shells": {"La 5d": {"electrons_per_atom": 1.6, "centre_eV": -2.61, "lower_mark_eV": -6.9, "upper_mark_eV": -1.0}, "La 4f": {"electrons_per_atom": 0.2, "centre_eV": -2.09, "lower_mark_eV": -3.8, "upper_mark_eV": -0.6}, "As 4s": {"electrons_per_atom": 1.6, "centre_eV": -9.35, "lower_mark_eV": -9.6, "upper_mark_eV": -9.1}, "As 4p": {"electrons_per_atom": 4.3, "centre_eV": -1.29, "lower_mark_eV": -2.1, "upper_mark_eV": -0.6}, "O 2p": {"electrons_per_atom": 5.0, "centre_eV": -3.43, "lower_mark_eV": -4.1, "upper_mark_eV": -2.5}}, "shares_within_0.3_eV_of_the_valence_band_top_percent": {"As 4p": 76, "La 4f": 8, "La 5d": 8, "Sr 4d": 4, "the rest": 3}, "shares_within_0.3_eV_of_the_conduction_band_bottom_percent": {"La 5d": 68, "Sr 4d": 8, "As 4p": 6, "La 4f": 3, "As 4s": 2, "O 2p": 2, "the rest": 11}, "shares_of_the_highest_filled_state_percent": {"As 4p": 84, "La 4f": 11, "La 5d": 1, "Sr 4d": 1, "the rest": 3}, "shares_of_the_lowest_empty_state_percent": {"La 5d": 72, "Sr 4d": 9, "As 4s": 2, "As 4p": 2, "O 2p": 1, "La 4f": 1, "the rest": 13}}, "structure": {"cell": {"a": 4.456, "b": 6.884, "c": 7.125}, "sites": [["Sr", "2a", 0, 0.1391, 0], ["La", "2b", 0.5, 0.4648, 0.3168], ["As", "2a", 0, 0.3039, 0.5759], ["O", "2b", 0.5, 0.2786, 0.0458]], "relaxed_in": "r²SCAN+rVV10", "starting_structure": "a calculated one from the Open Quantum Materials Database"}, "ground_state": {"method": "r²SCAN+rVV10", "program": "our DFT code", "energy_above_hull_meV_per_atom": 134, "magnetic_order": "none"}, "notes_on_the_results": {"notes": ["The remaining notes are on the crystal's structure and ground state.", "At its size, the gap in r²SCAN+rVV10 is typically 20 to 40% too narrow, by our tests, and can be under half the real one."]}, "run_times": {"this_property": ["Our DFT code, r²SCAN+rVV10 single point with density of states, 2 runs (8 atoms, 140 k-points, 832-point k-mesh for the density of states): 34 to 36 s each on 16 vCPUs (AMD EPYC).", "Of these, the runs added for the analysis of the shells (methods run: r²SCAN+rVV10) used 9.6 vCPU-minutes.", "Of these, the runs added for the analysis of the band edges (methods run: r²SCAN+rVV10) used 9.1 vCPU-minutes.", "A calculation may also rest on runs that weren't added for it."]}}